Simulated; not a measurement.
{"formula": "Ti2VB6", "space_group": "P6/mmm", "property": "plasma frequency and Fermi velocity", "method": {"name": "r²SCAN", "program": "The DFT code and BoltzTraP2 26.3.1", "known_error": "In our tests on 28 metals, its plasma frequencies missed the measured ones by 13% in the median and were mostly too high, most of all in the magnets Fe and FeSn, at 1.7 and 2.6 times the measured."}, "notes": ["BoltzTraP2 interpolated the bands from 231 irreducible k-points. The sums over the Fermi surface are at 300 K, without spin–orbit coupling. The plasma frequency is Drude's, unscreened. All electrons are taken to have one mean free path λ, which isn't calculated. Correlations that make electrons heavier are left out."], "values": {"plasma_frequency_eV": 5.36, "rms_fermi_velocity_1e5_m_per_s": 5.73, "resistivity_times_mean_free_path_1e-16_ohm_m2": 10.1, "lowest_plasma_frequency_eV": 5.34, "highest_plasma_frequency_eV": 5.41, "resistivity_times_mean_free_path_along_best_axis_1e-16_ohm_m2": 9.87, "resistivity_times_mean_free_path_along_worst_axis_1e-16_ohm_m2": 10.2}, "structure": {"cell": {"a": 5.217, "c": 3.15}, "sites": [["Ti", "2c", "1/3", "2/3", 0], ["V", "1a", 0, 0, 0], ["B", "6k", 0.3317, 0, 0.5]], "relaxed_in": "r²SCAN", "starting_structure": "a calculated one from the Alexandria database"}, "ground_state": {"method": "r²SCAN", "program": "dft", "energy_above_hull_meV_per_atom": 8, "magnetic_order": "none"}, "notes_on_the_results": {"notes": ["The plasma frequency is 5.34 eV in the ab plane and 5.41 along c, with a root mean square of 5.36. On their own k-mesh, these sums have 0.28 states per eV and atom at the Fermi level.", "The resistivity times λ is 10.2 × 10⁻¹⁶ Ω m² in the ab plane and 9.87 along c, with a harmonic mean of 10.1."]}, "run_times": {"this_property": ["r²SCAN single point with band energies, 2 runs (9 atoms, 832 k-points): 8 s (bands at 96 k-points) and 12 s (bands at 231 k-points) on 4 vCPUs (AMD EPYC).", "r²SCAN single point with band energies (9 atoms, 832 k-points, bands at 320 k-points): 6 s on 16 vCPUs (AMD EPYC).", "BoltzTraP2, band interpolation and Boltzmann transport, 2 runs (9 atoms, 4 bands): 7 s (96 irreducible k-points) and 10 s (231 irreducible k-points) on 4 vCPUs (AMD EPYC).", "Together these used 4.1 vCPU-minutes."]}}